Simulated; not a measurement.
{"formula": "FeZr3F15", "space_group": "R-3c", "property": "band gap and magnetic moments under pressure", "method": {"name": "r²SCAN+U (U = 2.5 eV on Fe), from cells of slightly less and more volume with the shape and atoms relaxed, at 0 K", "program": "dft", "known_error": "In our tests of r²SCAN on nine mostly stiff crystals without moments, the gap's dE/d ln V was on average 1.0 eV from the measured one and its dE/dP 7 meV per GPa, though a soft crystal's error per GPa can be many times that, and those tests say nothing of a magnet's slopes."}, "notes": ["The remaining notes are on the crystal's structure and ground state.", "In our tests on five chlorides and bromides, the gap in r²SCAN with a U was up to 1.5 eV too narrow. We have tested no fluoride, whose gap may be several eV too narrow.", "r²SCAN+U can choose the wrong magnetic order, or give one to a crystal that really has none."], "caution": "Some of these results are doubtful; see the notes after them.", "values": {"gap_slope_with_pressure_meV_per_GPa": 4.7, "gap_slope_with_log_volume_eV": -0.47, "least_direct_gap_slope_with_log_volume_eV": null, "log_moment_slope_with_log_volume": 0.0, "hydrostatic_bulk_modulus_GPa": 102}, "structure": {"cell": {"a": 11.95, "c": 11.059}, "sites": [["Fe", "6a", 0, 0, 0.25], ["Zr", "18e", 0.432, 0, 0.25], ["F", "18e", 0.7077, 0, 0.25], ["F", "36f", 0.0579, 0.4808, 0.6227], ["F", "36f", 0.0734, 0.155, 0.1486]], "relaxed_in": "r²SCAN+U (U = 2.5 eV on Fe)", "starting_structure": "a guess, made by putting other elements into another crystal's structure, and relaxing or resizing it with learned potentials"}, "ground_state": {"method": "r²SCAN+U", "program": "dft", "energy_above_hull_meV_per_atom": 5, "band_gap_eV": 4.17, "magnetic_order": "ferromagnetic", "kind_of_order_is_decided_in_this_method": false}, "notes_on_the_results": {"notes": ["With 2% less and more volume (steps of 0.02 in ln V), and the shape and atoms relaxed, in the same magnetic order, the pressure changes by +2.07 and −2.01 GPa, which is a bulk modulus of 102 GPa. Each 1% of volume changes a by 0.40% and c by 0.20%.", "The r²SCAN+U gap changes by +6 meV when squeezed and by −13 meV when stretched, so dE/d ln V is −0.47 eV and dE/dP is 4.7 meV per GPa. The two sides differ, so that slope is rough.", "The least direct gap changes by +46 meV when squeezed and by −62 meV when stretched. Those make no single slope. The squeezed side alone gives a dE/d ln V of −2.31 eV and the stretched side −3.08, and neither counts as a result.", "The integral of the spin density's size, which is 0.27 μB per atom, changes by −0.01% when squeezed and by +0.01% when stretched, so d ln m/d ln V is 0.00. The net moment doesn't change.", "A slope of under 1 eV in the volume is within the method's error, so even its sign is unsure.", "The remaining notes are on the crystal's structure and ground state.", "The magnetic order is undecided, since the lowest states are too close to rank with confidence."]}, "run_times": {"this_property": ["r²SCAN+U relaxation in a fixed cell, 5 runs (38 atoms, 100 k-points, spin-polarised): from 43 s (1 step) to 1.7 min (4 steps) on 16 vCPUs (Intel Xeon), summing to 5.5 min.", "r²SCAN+U single point with band energies, 3 runs (38 atoms, 100 k-points, bands at 26 k-points, spin-polarised): 36 to 62 s each on 16 vCPUs (Intel Xeon), summing to 2.6 min.", "Together these used 2.2 vCPU-hours."]}}